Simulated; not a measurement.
{"series": "Se on Ge's site in ordered SiGe, at each charge, as a scatterer of heat", "what_changes": "the charge", "about": "These values are gathered from the members' own records, and the series may have further members that aren't given here. A pair of members is compared in the methods that have both. The methods disagree on it if two put it in opposite orders, each by more than any stated margin, and it's otherwise too close to tell if one is within that margin. Signs are counted likewise. A percentage is null where the mean size is within the margin. Agreement between methods doesn't show that they're right.", "quantities": [{"quantity": "the thermal resistivity that 1e20 defects per cm³ add at 300 K, in m K/kW", "methods_and_checks": ["Each value is from VASP's force constants in that method, our T-matrix for one defect, and phono3py's Boltzmann equation, with our own sum over the three lowest branches. HSE06 and PBEsol take part of their force constants from r²SCAN, so the three aren't independent. Scattering by free carriers is left out, and for dopants that give them the measured added resistivity is typically four times r²SCAN's. For other impurities r²SCAN's is typically off by a factor of 1.6, either way. Both missed our pass mark of 1.5. Defects nearly always lower the conductivity, so the tally of signs says little here."], "members": [{"member": "a charge of +2", "r²SCAN": 2.59, "HSE06": 2.39, "PBEsol": 2.63}, {"member": "a charge of +1", "note": "It's rough in HSE06 and PBEsol, for a reason that its own record gives.", "r²SCAN": 15.5, "HSE06": 14.0, "PBEsol": 12.5}], "agreement": {"all methods": {"on_each_member's_sign": {"agree": 2, "disagree": 0}, "on_each_pair's_order": {"agree": 1, "disagree": 0}}, "HSE06 against r²SCAN": {"on_each_member's_sign": {"agree": 2, "disagree": 0}, "on_each_pair's_order": {"agree": 1, "disagree": 0}, "mean_difference": -0.85, "mean_absolute_difference_as_percent_of_the_mean_size": 9.4, "mean_absolute_difference_in_changes_between_members_as_percent_of_their_mean_size": 10.1}, "PBEsol against r²SCAN": {"on_each_member's_sign": {"agree": 2, "disagree": 0}, "on_each_pair's_order": {"agree": 1, "disagree": 0}, "mean_difference": -1.48, "mean_absolute_difference_as_percent_of_the_mean_size": 16.8, "mean_absolute_difference_in_changes_between_members_as_percent_of_their_mean_size": 23.5}}}, {"quantity": "the fall in the conductivity, as a mean over directions, at 300 K with 1e20 defects per cm³, in per cent", "methods_and_checks": ["Each value is from VASP's force constants in that method, our T-matrix for one defect, and phono3py's Boltzmann equation, with our own sum over the three lowest branches. HSE06 and PBEsol take part of their force constants from r²SCAN, so the three aren't independent. Scattering by free carriers is left out, and for dopants that give them the measured added resistivity is typically four times r²SCAN's. For other impurities r²SCAN's is typically off by a factor of 1.6, either way. Both missed our pass mark of 1.5. Defects nearly always lower the conductivity, so the tally of signs says little here."], "members": [{"member": "a charge of +2", "r²SCAN": 24.9, "HSE06": 24.2, "PBEsol": 22.0}, {"member": "a charge of +1", "note": "It's rough in HSE06 and PBEsol, for a reason that its own record gives.", "r²SCAN": 66.5, "HSE06": 65.1, "PBEsol": 57.3}], "agreement": {"margin": 1.0, "all methods": {"on_each_member's_sign": {"agree": 2, "disagree": 0}, "on_each_pair's_order": {"agree": 1, "disagree": 0}}, "HSE06 against r²SCAN": {"on_each_member's_sign": {"agree": 2, "disagree": 0}, "on_each_pair's_order": {"agree": 1, "disagree": 0}, "mean_difference": -1.05, "mean_absolute_difference_as_percent_of_the_mean_size": 2.3, "mean_absolute_difference_in_changes_between_members_as_percent_of_their_mean_size": 1.7}, "PBEsol against r²SCAN": {"on_each_member's_sign": {"agree": 2, "disagree": 0}, "on_each_pair's_order": {"agree": 1, "disagree": 0}, "mean_difference": -6.05, "mean_absolute_difference_as_percent_of_the_mean_size": 13.2, "mean_absolute_difference_in_changes_between_members_as_percent_of_their_mean_size": 15.1}}}, {"quantity": "the guest's mean stiffness against being moved alone, as a change in per cent from that of the atom that it replaces", "methods_and_checks": ["Each value is from VASP's force constants in that method, our T-matrix for one defect, and phono3py's Boltzmann equation, with our own sum over the three lowest branches. HSE06 and PBEsol take part of their force constants from r²SCAN, so the three aren't independent. Scattering by free carriers is left out, and for dopants that give them the measured added resistivity is typically four times r²SCAN's. For other impurities r²SCAN's is typically off by a factor of 1.6, either way. Both missed our pass mark of 1.5."], "members": [{"member": "a charge of +2", "r²SCAN": -45.0, "HSE06": -41.0, "PBEsol": -44.0}, {"member": "a charge of +1", "note": "It's rough in HSE06 and PBEsol, for a reason that its own record gives.", "r²SCAN": -54.0, "HSE06": -52.0, "PBEsol": -50.0}], "agreement": {"margin": 2.0, "all methods": {"on_each_member's_sign": {"agree": 2, "disagree": 0}, "on_each_pair's_order": {"agree": 1, "disagree": 0}}, "HSE06 against r²SCAN": {"on_each_member's_sign": {"agree": 2, "disagree": 0}, "on_each_pair's_order": {"agree": 1, "disagree": 0}, "mean_difference": 3.0, "mean_absolute_difference_as_percent_of_the_mean_size": 6.1, "mean_absolute_difference_in_changes_between_members_as_percent_of_their_mean_size": 22.2}, "PBEsol against r²SCAN": {"on_each_member's_sign": {"agree": 2, "disagree": 0}, "on_each_pair's_order": {"agree": 1, "disagree": 0}, "mean_difference": 2.5, "mean_absolute_difference_as_percent_of_the_mean_size": 5.1, "mean_absolute_difference_in_changes_between_members_as_percent_of_their_mean_size": 33.3}}}]}